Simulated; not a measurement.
{"formula": "C15H12Br2N2O3", "space_group": "Cc", "property": "Bader charges", "method": {"name": "r²SCAN+rVV10, with Bader's analysis of the density", "program": "our DFT code", "known_error": "In our tests on over 100 crystals, our DFT code's and VASP's mean charges of an element differed by 0.01 e in the median, and by about 0.3 e at most, in perchlorates, where our DFT code's match a calculation with all the electrons."}, "notes": ["Sites are numbered by element in the order of the structure's list, and are given only where an element's atoms differ by 0.05 e or more.", "A Bader charge is not an oxidation state: in a salt it's usually smaller, and in an alloy it also counts how the atoms share the space.", "Our own script averages the atoms' charges, and gives any maximum of the density on a bond between two like atoms of a non-metal or metalloid to those atoms.", "The remaining notes are on the crystal's structure and ground state.", "In a crystal of molecules, the gap in r²SCAN+rVV10 was typically 35 to 45% narrower than by G₀W₀ in our tests."], "structure": {"cell": {"a": 10.434, "b": 12.882, "c": 10.793, "beta": 94.83}, "sites": [["C", "4a", 0, 0.0243, 0], ["C", "4a", 0.0058, 0.1066, 0.0832], ["C", "4a", 0.0199, 0.2746, 0.2472], ["C", "4a", 0.1499, 0.3526, 0.8026], ["C", "4a", 0.159, 0.2643, 0.7308], ["C", "4a", 0.1933, 0.3483, 0.928], ["C", "4a", 0.2112, 0.1715, 0.7798], ["C", "4a", 0.2455, 0.2587, 0.981], ["C", "4a", 0.2547, 0.1694, 0.9079], ["C", "4a", 0.3034, 0.0744, 0.9658], ["C", "4a", 0.3543, 0.1817, 0.3686], ["C", "4a", 0.3984, 0.3662, 0.3418], ["C", "4a", 0.4019, 0.2815, 0.4232], ["C", "4a", 0.4452, 0.4626, 0.3792], ["C", "4a", 0.4552, 0.297, 0.5466], ["H", "4a", 0.0137, 0.3508, 0.2901], ["H", "4a", 0.0397, 0.0499, 0.531], ["H", "4a", 0.0529, 0.0959, 0.1754], ["H", "4a", 0.1205, 0.2526, 0.2431], ["H", "4a", 0.1064, 0.4226, 0.7625], ["H", "4a", 0.2531, 0.0299, 0.7626], ["H", "4a", 0.2774, 0.2542, 0.079], ["H", "4a", 0.3309, 0.0746, 0.0657], ["H", "4a", 0.3582, 0.3538, 0.2472], ["H", "4a", 0.3728, 0.1059, 0.5396], ["H", "4a", 0.4383, 0.4732, 0.8143], ["H", "4a", 0.4701, 0.2827, 0.8007], ["O", "4a", 0.2174, 0.0884, 0.7067], ["O", "4a", 0.3208, 0.1724, 0.2569], ["O", "4a", 0.4569, 0.2148, 0.6253], ["N", "4a", 0.3088, 0.0072, 0.397], ["N", "4a", 0.349, 0.0981, 0.4467], ["Br", "4a", 0.0904, 0.2657, 0.5631], ["Br", "4a", 0.1716, 0.4679, 0.027]], "relaxed_in": "r²SCAN+rVV10", "starting_structure": "a measured one from the Crystallography Open Database"}, "values": {"mean_charges_e": {"C": 0.24, "H": 0.16, "O": -1.21, "N": -0.84, "Br": -0.08}, "charges_of_unlike_sites_e": {"C1": -0.03, "C2": -0.02, "C3": 0.43, "C4": 0.05, "C5": -0.08, "C6": -0.1, "C7": 0.67, "C8": 0.01, "C9": 0.01, "C10": 0.64, "C11": 1.47, "C12": -0.02, "C13": -0.01, "C14": -0.01, "C15": 0.52, "H1": 0.05, "H2": 0.08, "H3": 0.06, "H4": 0.08, "H5": 0.09, "H6": 0.64, "H7": 0.13, "H8": 0.12, "H9": 0.08, "H10": 0.5, "H11": 0.04, "H12": 0.04, "O1": -1.21, "O2": -1.24, "O3": -1.18}, "mean_basin_volumes_Å3": {"C": 9.7, "H": 5.8, "O": 15.2, "N": 12.9, "Br": 35.3}}, "ground_state": {"method": "r²SCAN+rVV10", "program": "our DFT code", "energy_above_hull_meV_per_atom": 325, "magnetic_order": "none"}, "notes_on_the_results": {"notes": ["The remaining notes are on the crystal's structure and ground state.", "Its volume ends 6% smaller than in the measured structure from which it began. The calculation leaves out thermal and zero-point expansion."]}, "run_times": {"this_property": ["Our DFT code, r²SCAN+rVV10 single point with Bader charges (68 atoms, 63 k-points): 73 s on 16 vCPUs (Intel Xeon)."]}}